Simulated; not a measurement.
{"formula": "C28H14Cl2N4", "space_group": "P-1", "property": "electric field gradients and quadrupole couplings", "method": {"name": "r²SCAN+rVV10", "program": "dft", "known_error": "In our tests on 74 crystals, 83 quadrupole couplings of various elements lay typically 10% from the measured ones, and within 25% four times in five, though small ones can be far off."}, "notes": ["The gradients are for atoms at rest. Vzz is the tensor's principal value of largest size. A coupling is the size of eQVzz/h, for the isotope's tabulated quadrupole moment Q (Stone, IAEA, INDC(NDS)-0833, 2021). A site's number counts its element's sites in the structure's order.", "Our tests had no ²H, and no ¹⁴N in a molecule. Where water or a CH₃, NH₃ or NH₄ group turns, a measured coupling is an average, and can be far smaller."], "caution": "The crystal's structure or ground state is in some doubt; see the notes after the results.", "values": {"sites": {"C1": {"Vzz_1e21_V_per_m2": -2.87, "asymmetry": 0.19}, "C2": {"Vzz_1e21_V_per_m2": 2.56, "asymmetry": 0.54}, "C3": {"Vzz_1e21_V_per_m2": 2.09, "asymmetry": 0.41}, "C4": {"Vzz_1e21_V_per_m2": -3.33, "asymmetry": 0.46}, "C5": {"Vzz_1e21_V_per_m2": 3.34, "asymmetry": 0.05}, "C6": {"Vzz_1e21_V_per_m2": 3.56, "asymmetry": 0.17}, "C7": {"Vzz_1e21_V_per_m2": 3.7, "asymmetry": 0.18}, "C8": {"Vzz_1e21_V_per_m2": 3.43, "asymmetry": 0.16}, "C9": {"Vzz_1e21_V_per_m2": 2.84, "asymmetry": 0.25}, "C10": {"Vzz_1e21_V_per_m2": 2.84, "asymmetry": 0.15}, "C11": {"Vzz_1e21_V_per_m2": 3.01, "asymmetry": 0.14}, "C12": {"Vzz_1e21_V_per_m2": 2.8, "asymmetry": 0.22}, "C13": {"Vzz_1e21_V_per_m2": 2.55, "asymmetry": 0.03}, "C14": {"Vzz_1e21_V_per_m2": 3.53, "asymmetry": 0.21}, "H1": {"Vzz_1e21_V_per_m2": 2.84, "asymmetry": 0.09, "isotope": "2H", "quadrupole_coupling_size_MHz": 0.196, "highest_NQR_line_MHz": 0.151}, "H2": {"Vzz_1e21_V_per_m2": 2.82, "asymmetry": 0.05, "isotope": "2H", "quadrupole_coupling_size_MHz": 0.195, "highest_NQR_line_MHz": 0.149}, "H3": {"Vzz_1e21_V_per_m2": 2.73, "asymmetry": 0.07, "isotope": "2H", "quadrupole_coupling_size_MHz": 0.189, "highest_NQR_line_MHz": 0.145}, "H4": {"Vzz_1e21_V_per_m2": 2.76, "asymmetry": 0.07, "isotope": "2H", "quadrupole_coupling_size_MHz": 0.191, "highest_NQR_line_MHz": 0.146}, "H5": {"Vzz_1e21_V_per_m2": 2.74, "asymmetry": 0.08, "isotope": "2H", "quadrupole_coupling_size_MHz": 0.189, "highest_NQR_line_MHz": 0.146}, "H6": {"Vzz_1e21_V_per_m2": 2.87, "asymmetry": 0.06, "isotope": "2H", "quadrupole_coupling_size_MHz": 0.198, "highest_NQR_line_MHz": 0.152}, "H7": {"Vzz_1e21_V_per_m2": 2.85, "asymmetry": 0.06, "isotope": "2H", "quadrupole_coupling_size_MHz": 0.197, "highest_NQR_line_MHz": 0.15}, "N1": {"Vzz_1e21_V_per_m2": -5.56, "asymmetry": 0.29, "isotope": "14N", "quadrupole_coupling_size_MHz": 2.75, "highest_NQR_line_MHz": 2.26}, "N2": {"Vzz_1e21_V_per_m2": -6.84, "asymmetry": 0.65, "isotope": "14N", "quadrupole_coupling_size_MHz": 3.38, "highest_NQR_line_MHz": 3.08}, "Cl": {"Vzz_1e21_V_per_m2": 36.5, "asymmetry": 0.17, "Vzz_axis": "towards a neighbouring C", "isotope": "35Cl", "quadrupole_coupling_size_MHz": 72.2, "highest_NQR_line_MHz": 36.3}}}, "structure": {"cell": {"a": 7.16, "b": 7.974, "c": 9.803, "alpha": 67.23, "beta": 78.04, "gamma": 86.92}, "sites": [["C", "2i", 0.0051, 0.2426, 0.242], ["C", "2i", 0.0263, 0.9514, 0.8719], ["C", "2i", 0.0678, 0.1709, 0.9816], ["C", "2i", 0.0944, 0.1252, 0.8593], ["C", "2i", 0.2347, 0.756, 0.3973], ["C", "2i", 0.2826, 0.7306, 0.2616], ["C", "2i", 0.2924, 0.9131, 0.4062], ["C", "2i", 0.3694, 0.6878, 0.9711], ["C", "2i", 0.3885, 0.8625, 0.1311], ["C", "2i", 0.4057, 0.0467, 0.2797], ["C", "2i", 0.4176, 0.6658, 0.8338], ["C", "2i", 0.434, 0.8399, 0.988], ["C", "2i", 0.4536, 0.0231, 0.1398], ["C", "2i", 0.47, 0.2049, 0.2897], ["H", "2i", 0.118, 0.3023, 0.9704], ["H", "2i", 0.1478, 0.6539, 0.4953], ["H", "2i", 0.2321, 0.6069, 0.2583], ["H", "2i", 0.2522, 0.9369, 0.5099], ["H", "2i", 0.2808, 0.5836, 0.0659], ["H", "2i", 0.3666, 0.5458, 0.8245], ["H", "2i", 0.4293, 0.2218, 0.3965], ["N", "2i", 0.0505, 0.3788, 0.2468], ["N", "2i", 0.0526, 0.9141, 0.749], ["Cl", "2i", 0.2145, 0.2716, 0.6866]], "relaxed_in": "r²SCAN+rVV10", "starting_structure": "a measured one from the Crystallography Open Database"}, "ground_state": {"method": "r²SCAN+rVV10", "program": "dft", "energy_above_hull_meV_per_atom": 317, "magnetic_order": "none"}, "notes_on_the_results": {"notes": ["By Löwdin's projections, Cl's p orbital along the axis of Vzz holds 1.25 electrons, and the two across it 1.92 each on average. These counts move charge from anions to cations, so they compare only between sites with like neighbours, and to about 0.03 electron. In our tests such counts followed large changes of a gradient, but not always those of about 10%.", "The remaining notes are on the crystal's structure and ground state.", "Its volume ends 6% smaller than in the measured structure from which it began. The calculation leaves out thermal and zero-point expansion.", "In r²SCAN+rVV10, a gap as narrow as this crystal's is often half the real one, or less."]}, "run_times": {"this_property": ["r²SCAN+rVV10 single point with electric field gradients (48 atoms, 96 k-points): 20 s on 16 vCPUs (AMD EPYC).", "r²SCAN+rVV10 single point (48 atoms, 96 k-points): 37 s on 16 vCPUs (AMD EPYC).", "Together these used 15 vCPU-minutes."]}}